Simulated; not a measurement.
{"formula": "C6H4ClN3O4", "space_group": "P2_1", "property": "effective masses", "method": {"name": "r²SCAN+rVV10 without spin–orbit coupling or phonons, as the bare bands' conductivity masses, averaged over each edge's carriers at 300 K", "program": "The DFT code and BoltzTraP2 26.3.1"}, "notes": ["A carrier's mass is the harmonic mean over directions.", "The distance to the next band is the least at one k-point, among the states within 0.1 eV of the edge.", "A density-of-states mass gives the effective density of states at 300 K, and can lie under the conductivity mass where a band isn't parabolic.", "Values are capped at 50 mₑ. A heavier mass is only rough, and the interpolation's noise can make it far too light.", "Coordinates of k are in the reciprocal axes of the conventional cell.", "The remaining notes are on the crystal's structure and ground state.", "In a crystal of molecules, the gap in r²SCAN+rVV10 was typically 35 to 45% narrower than by G₀W₀ in our tests."], "caution": "The crystal's structure or ground state is in some doubt; see the notes after the results.", "values": {"electron_mass_mₑ": 14, "electron_masses_by_direction_mₑ": {"along a": 8.3, "along b": 12, "normal to the ab plane": "over 50"}, "electron_density_of_states_mass_mₑ": 12, "effective_density_of_conduction_states_at_300_K_per_cm3": 1.1e+21, "conduction_bottom_at": "near k = (0, 0.36, 0.08)", "distance_to_the_next_conduction_band_eV": 0.0, "hole_mass_mₑ": 5.2, "hole_masses_by_direction_mₑ": {"along a": 2.1, "along b": 11, "normal to the ab plane": "over 50"}, "hole_density_of_states_mass_mₑ": 9.2, "effective_density_of_valence_states_at_300_K_per_cm3": 7e+20, "valence_top_at": "near k = (0.5, 0.3, −0.04)", "distance_to_the_next_valence_band_eV": 0.0}, "structure": {"cell": {"a": 8.058, "b": 3.587, "c": 13.281, "beta": 86.66}, "sites": [["C", "2a", 0.0263, -0.0463, 0.2806], ["C", "2a", 0.0575, 1, 0.1783], ["C", "2a", 0.1457, 0.0384, 0.3499], ["C", "2a", 0.2104, 0.1403, 0.1431], ["C", "2a", 0.2946, 0.185, 0.3147], ["C", "2a", 0.3352, 0.2507, 0.2096], ["H", "2a", 0.0341, 0.423, 0.8743], ["H", "2a", 0.1193, -0.0056, 0.4298], ["H", "2a", 0.4362, 0.9637, 0.7674], ["H", "2a", 0.4911, 0.9582, 0.8925], ["O", "2a", 0.1454, 0.9945, 0.9817], ["O", "2a", 0.1478, 0.1943, 0.5954], ["O", "2a", 0.2417, 0.279, 0.7437], ["O", "2a", 0.3621, 0.3379, 0.0006], ["N", "2a", 0.1314, 0.3001, 0.6834], ["N", "2a", 0.2401, 0.159, 0.0353], ["N", "2a", 0.4801, 0.4017, 0.1809], ["Cl", "2a", 0.4412, 0.3054, 0.398]], "relaxed_in": "r²SCAN+rVV10", "starting_structure": "a measured one from the Crystallography Open Database"}, "ground_state": {"method": "r²SCAN+rVV10", "program": "dft", "energy_above_hull_meV_per_atom": 546, "magnetic_order": "none"}, "notes_on_the_results": {"notes": ["Electrons, whose edge lies at a point near k = (0, 0.36, 0.08): 8.32 mₑ along a, 11.9 along b and 90 normal to the ab plane, with a harmonic mean of 13.9. Their density-of-states mass, with all bands and valleys, is 12.3 mₑ. At the edge's own wavevector, the next band lies 0.10 eV higher. Among the states within 0.1 eV of the edge, that vertical distance falls to zero.", "Holes, whose edge lies at a point near k = (0.5, 0.3, −0.04): 2.13 mₑ along a, 10.8 along b and 66 normal to the ab plane, with a harmonic mean of 5.19. Their density-of-states mass, with all bands and valleys, is 9.17 mₑ. At the edge's own wavevector, the next band lies 0.04 eV lower. Among the states within 0.1 eV of the edge, that vertical distance falls to zero.", "The remaining notes are on the crystal's structure and ground state.", "The crystal's relaxation moved far from the starting structure."], "on_the_method": {"known_error": "We have no test on crystals of molecules or on bands as narrow as its electrons' and holes', whose masses depend strongly on the functional, and whose real carriers often hop as small polarons."}}, "run_times": {"this_property": ["r²SCAN+rVV10 single point with band energies, 5 runs (36 atoms, 30 k-points): from 8 s (bands at 2 k-points) to 60 s (bands at 320 k-points) on 16 vCPUs, summing to 3.0 min.", "BoltzTraP2, band interpolation and Boltzmann transport (36 atoms, 6 bands, 221 irreducible k-points): 4 s on 4 vCPUs (Intel Xeon).", "Together these used 49 vCPU-minutes."]}}